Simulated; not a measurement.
{"formula": "LaVO4", "space_group": "I4_1/amd", "property": "core-level binding energy in X-ray photoemission", "of": {"line": "O 1s"}, "method": {"name": "HSE06 without the valence electrons' spin–orbit coupling, with a core electron taken out of one atom in a supercell of 48 atoms, and the valence electrons relaxed (ΔSCF)", "program": "dft", "known_error": "In our tests without moments, this calculation in HSE06 missed 25 measured lines of B to Ti by 0.45 eV on average, mostly on the low side."}, "notes": ["The hole leaves the supercell charged. The DFT code adds 0.59 eV for its periodic images, with the electrons' permittivity of 3.6 to 4.5 that it gives in r²SCAN.", "Counted from the valence band's top, an energy tells as much of that top as of the atom's charge, and a spectrum that is counted from the Fermi level would lie higher.", "The energies are the calculation's own, with no measured line to set their scale. In the supercell, the DFT code's search for a lower state of the electrons was off. Satellites, vibrations and surfaces are left out.", "The remaining notes are on the crystal's structure and ground state.", "In our tests on thirteen oxides of pentavalent V, the gap in r²SCAN was from 13% narrower than the measured one to 30% wider, and more often wider."], "values": {"binding_energy_from_the_valence_band_top_eV": 526.3, "counted_from": "the valence band's top"}, "structure": {"origin_choice": 2, "cell": {"a": 7.468, "c": 6.543}, "sites": [["La", "4a", 0, 0.75, 0.125], ["V", "4b", 0, 0.25, 0.375], ["O", "16h", 0, 0.0731, 0.2088]], "relaxed_in": "r²SCAN", "starting_structure": "a calculated one from the Materials Project"}, "ground_state": {"method": "r²SCAN", "program": "dft", "energy_above_hull_meV_per_atom": 0, "magnetic_order": "none"}, "notes_on_the_results": {"notes": ["The same calculation in plain r²SCAN gives 527.68 eV. Part of that difference is the core's own, and alike in all of the element's crystals."]}, "run_times": {"this_property": ["HSE06 single point (12 atoms, 32 k-points): 12 s on 16 vCPUs (AMD EPYC).", "r²SCAN DFPT permittivity and Born charges with their ground state (12 atoms, 45 k-points, 45-point k-mesh for the density and further k-points of its own for the field's response): 10 s on 4 vCPUs (AMD EPYC).", "pydefect, image-charge correction: 1 s on 4 vCPUs (AMD EPYC).", "HSE06 ΔSCF core-level binding energy from a ground state and a spin-polarised core-hole run (48 atoms, 2×2×2 k-mesh): 15 min on 32 vCPUs (AMD EPYC).", "r²SCAN single point (12 atoms, 32 k-points): 4 s on 4 vCPUs (AMD EPYC).", "r²SCAN ΔSCF core-level binding energy from a ground state and a spin-polarised core-hole run (48 atoms, 2×2×2 k-mesh): 50 s on 16 vCPUs (AMD EPYC).", "Together these used 8.2 vCPU-hours."]}}